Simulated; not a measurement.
{"formula": "Sr4Pt3Si", "space_group": "Pmm2", "property": "Bader charges", "method": {"name": "r²SCAN, with Bader's analysis of the density", "program": "our DFT code", "known_error": "In our tests on over 100 crystals, our DFT code's and VASP's mean charges of an element differed by 0.01 e in the median, and by about 0.3 e at most, in perchlorates, where our DFT code's match a calculation with all the electrons."}, "notes": ["Sites are numbered by element in the order of the structure's list, and are given only where an element's atoms differ by 0.05 e or more.", "A Bader charge is not an oxidation state: in a salt it's usually smaller, and in an alloy it also counts how the atoms share the space.", "Our own script averages the atoms' charges, and gives any maximum of the density on a bond between two like atoms of a non-metal or metalloid to those atoms.", "Electrons between the atoms, as in an electride, count as an atom's unless the density has a maximum there.", "The values leave out spin–orbit coupling."], "structure": {"cell": {"a": 4.374, "b": 4.508, "c": 11.187}, "sites": [["Sr", "1a", 0, 0, 0], ["Sr", "1b", 0, 0.5, 0.4918], ["Sr", "1c", 0.5, 0, 0.7032], ["Sr", "1d", 0.5, 0.5, 0.2192], ["Pt", "1a", 0, 0, 0.2793], ["Pt", "1b", 0, 0.5, 0.8104], ["Pt", "1c", 0.5, 0, 0.4272], ["Si", "1d", 0.5, 0.5, 0.8954]], "relaxed_in": "r²SCAN", "starting_structure": "a calculated one from the Alexandria database"}, "values": {"mean_charges_e": {"Sr": 1.35, "Pt": -1.65, "Si": -0.43}, "charges_of_unlike_sites_e": {"Pt1": -1.51, "Pt2": -1.96, "Pt3": -1.5}, "mean_basin_volumes_Å3": {"Sr": 20.8, "Pt": 36.1, "Si": 29.2}}, "ground_state": {"method": "r²SCAN", "program": "our DFT code", "energy_above_hull_meV_per_atom": 92, "magnetic_order": "none"}, "run_times": {"this_property": ["Our DFT code, r²SCAN single point with Bader charges (8 atoms, 384 k-points): 35 s on 4 vCPUs (AMD EPYC)."]}}